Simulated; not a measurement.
{"formula": "SrClF", "space_group": "P4/nmm", "property": "point defect", "of": {"defect": "La on Sr's site"}, "method": {"name": "DD-RSH-CAM supercell at one k-point, with the atoms held where r²SCAN left them after a search in PBEsol, and corrected for its size", "program": "VASP 6.6.1, with our DFT code for the band gap and the permittivities, and pydefect 0.10.1 for the correction", "known_error": "Seventeen donors' levels were 0.19 eV from measured ones on average, but the six deeper than 0.1 eV were 0.4 off and the worst 1.7."}, "notes": ["Charges from +1 to −1 were calculated, in a supercell of 48 atoms whose images lie 10.8 Å apart. There, at one mean-value k-point, away from Γ, VASP relaxed eleven defect structures with PBEsol, and then, with r²SCAN, the best at each charge that the defect held. A relaxation stops, often at its first step in the second functional, once it is predicted to gain under 4 meV more in the first or 8 meV in the second, and that gain is counted. One that runs out of steps may have up to 50 meV left. The size correction (after Kumagai and Oba) uses a static permittivity of 8.1.", "VASP then ran DD-RSH-CAM on three of the defect's structures and on the perfect cell, with the atoms held. Those are the states that were stable in r²SCAN or might become so, with any other spin that lay lowest in PBEsol but that neither of the two could hold, and the hybrid hasn't tested any other charge. The valence-band top is the perfect cell's highest level, moved by r²SCAN's step from its k-point to the true top, and the gap of 9.4 eV is DD-RSH-CAM's by our DFT code. DD-RSH-CAM's share of exact exchange falls from 100% at short range to 36% at long range, which is the inverse of the crystal's electronic permittivity, and is half way between at 0.3 Å.", "Where La has a partly filled d or f shell, its levels are less sure, since its structures and spins come from semilocal functionals, and a hybrid too can misplace such a shell.", "Only the nearest neighbours are listed, so longer bonds may be left out.", "In our tests on seven alkali halides, DD-RSH-CAM's gap was within 0.45 eV of the measured one in five, and 0.8 and 1.3 eV too wide in the two fluorides. So this gap may be too wide, and levels may lie nearer one edge or both than is given.", "The remaining notes are on the crystal's structure and ground state.", "The gap of a halide in r²SCAN is typically 25 to 35% too narrow, by our tests."], "caution": "Some of these results are doubtful; see the notes after them.", "structure": {"origin_choice": 2, "cell": {"a": 4.124, "c": 6.98}, "sites": [["Sr", "2c", 0.25, 0.25, 0.2002], ["Cl", "2c", 0.25, 0.25, 0.6453], ["F", "2a", 0.75, 0.25, 0]], "relaxed_in": "r²SCAN", "starting_structure": "a measured one from the Crystallography Open Database"}, "values": {"host_band_gap_eV": 9.41, "stable_charges": null, "transition_levels": [{"charges": "+1/0", "above_valence_band_eV": null, "below_conduction_band_eV": null}, {"charges": "0/-1", "above_valence_band_eV": null, "below_conduction_band_eV": null}]}, "ground_state": {"method": "r²SCAN", "program": "our DFT code", "energy_above_hull_meV_per_atom": 0, "magnetic_order": "none"}, "notes_on_the_results": {"notes": ["The study in r²SCAN has these doubts. At a charge of 0 the electron settles on La, whose empty 4f levels r²SCAN puts too low, so that charge's energy and levels aren't settled. The hybrid ran only on its structures, so a level beside a charge of 0 isn't settled here either.", "As the Fermi level rises through the gap, the defect's charge seems to go from +1 to 0, then −1. (+1/0) isn't settled, and came out 8.11 eV above the valence-band top and 1.30 eV below the conduction-band bottom. (0/−1) isn't settled, and came out 9.03 eV above the valence-band top and 0.38 eV below the conduction-band bottom.", "Counting from the valence-band top, the study from r²SCAN's energies, in HSE06's gap of 7.4 eV, has (+1/0) at 6.40 eV. That puts (+1/0) 0.97 eV below HSE06's conduction-band bottom. Not all of that study's levels are settled.", "At a charge of +1, it has 4 F at 2.41 Å and 5 Cl at 3.06 Å, where Sr had 4 F at 2.49 Å and 5 Cl at 3.11 Å. At a charge of 0, with one unpaired electron and 85% of the atoms' spin on one La, it has 4 F at 2.53 Å and 5 Cl at 3.01 to 3.12 Å, where Sr had 4 F at 2.49 Å and 5 Cl at 3.11 Å. At a charge of −1, it has 4 F at 2.61 Å and 5 Cl at 2.94 to 3.12 Å, where Sr had 4 F at 2.49 Å and 5 Cl at 3.11 Å.", "At a charge of −1, DD-RSH-CAM leaves a force of 1.0 eV/Å, net of any in the perfect cell, on an atom, so that state might gain up to some tenths of an eV by relaxing."]}, "run_times": {"this_property": ["Our DFT code, r²SCAN DFPT permittivity and Born charges with their ground state (6 atoms, 72 k-points, further k-points of its own for the field's response): 10 s on 4 vCPUs (AMD EPYC).", "Our DFT code, RPA@r²SCAN dielectric matrix at one q-point with its ground state (6 atoms, 4 k-points, 1,065 empty bands, 150 eV screening cutoff): 6 s on 16 vCPUs (AMD EPYC).", "Our DFT code, DD-RSH-CAM single point (6 atoms, 75 k-points): 10 s on 16 vCPUs (Intel Xeon).", "Our DFT code, r²SCAN single point (6 atoms, 72 k-points): 8 s on 4 vCPUs (Intel Xeon).", "Our DFT code, HSE06 single point (6 atoms, 75 k-points): 8 s on 16 vCPUs (Intel Xeon).", "Our DFT code, r²SCAN single point with band energies (6 atoms, 245 k-points, bands at 4 k-points): 9 s on 4 vCPUs (Intel Xeon).", "Our DFT code, r²SCAN DFPT Γ-point phonons, permittivity and Born charges with their ground state (6 atoms, 72 k-points, further k-points of its own for the field's response): 15 s on 4 vCPUs (AMD EPYC).", "pydefect, finite-size charge corrections, 13 runs: 2 to 3 s each on 4 vCPUs (AMD EPYC), summing to 29 s.", "Its runs, timed or not, include those on the perfect crystal, and the semilocal search for the defect's structures."]}}